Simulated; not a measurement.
{"formula": "BaGdCl5", "space_group": "C2/c", "property": "band gap", "method": {"name": "HSE06, without phonons or spin–orbit coupling", "program": "dft", "known_error": "In our tests on ten ionic halides to which it gave 4 to 6 eV, HSE06 was 1.1 to 2.6 eV narrower than the measured band gap."}, "notes": ["HSE06 with spin–orbit coupling isn't set up here for magnets.", "The remaining notes are on the crystal's structure and ground state.", "r²SCAN+rVV10 can choose the wrong magnetic order, or give one to a crystal that really has none."], "caution": "The crystal's structure or ground state is in some doubt; see the notes after the results.", "values": {"band_gap_eV": 5.23, "gap_type": "direct", "valence_top_at": "Γ", "conduction_bottom_at": "Γ", "least_direct_gap_eV": 5.23, "band_gap_with_spin_orbit_eV": null}, "structure": {"cell": {"a": 5.503, "b": 19.169, "c": 6.802, "beta": 92.89}, "sites": [["Ba", "4e", 0, 0.1721, 0.25], ["Gd", "4e", 0, 0.4224, 0.25], ["Cl", "4e", 0, 0.8711, 0.25], ["Cl", "8f", 0.0074, 0.3108, 0.9959], ["Cl", "8f", 0.2453, 0.4678, 0.598]], "relaxed_in": "r²SCAN+rVV10", "starting_structure": "a calculated one from the Materials Project"}, "ground_state": {"method": "r²SCAN+rVV10", "program": "dft", "energy_above_hull_meV_per_atom": 0, "band_gap_eV": 3.38, "magnetic_order": "ferromagnetic", "kind_of_order_is_decided_in_this_method": false}, "notes_on_the_results": {"notes": ["Both edges belong to the majority spin.", "The remaining notes are on the crystal's structure and ground state.", "The magnetic order is undecided, since the lowest states are too close to rank with confidence."]}, "run_times": {"this_property": ["HSE06 single point with band energies (14 atoms, 15 k-points, bands at 6 k-points, spin-polarised): 30 s on 16 vCPUs (AMD EPYC)."]}}